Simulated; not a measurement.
{"material": "amorphous Si₆₀Al₂₃Ca₁₇ oxynitride with 59% N", "nominal_atomic_percent": {"Al": 9.9, "Ca": 7.31, "N": 33.62, "O": 23.36, "Si": 25.81}, "how_its_cells_were_made": "The learned potential PET-MAD-S 1.6 cooled 6 melts of about 101 atoms (starting temperature 3600 to 4300 K) at 79 to 95 K/ps, with its pressure corrected to DFT's, to 45% of their starting temperature, and then to 300 K in a few ps. VASP, in r²SCAN+rVV10 without spin, then relaxed each glass's atoms and volume at 0 K. Springs kept the hot anions from pairing. So fast a quench leaves more disorder than a real glass has, and the composition may really crystallise or unmix.", "cell": "Number 6 of 6. One cell's values scatter about the glass's.", "atoms_in_the_cell": {"Al": 10, "Ca": 7, "N": 34, "O": 25, "Si": 27}, "structure": {"method": "A learned potential's quench, last relaxed in r²SCAN+rVV10 by our DFT code.", "cubic_cell_side_angstrom": 10.669, "positions_angstrom": {"Al": [[5.0, 2.25, 7.29], [8.58, 0.43, 7.06], [5.15, 1.57, 2.46], [7.48, 3.39, 2.73], [8.54, 7.77, 9.5], [4.56, 4.9, 6.83], [5.29, 9.9, 7.13], [7.63, 7.17, 4.53], [8.41, 0.96, 1.23], [3.64, 0.9, 4.87]], "Ca": [[1.43, 8.79, 7.84], [6.8, 10.06, 3.83], [10.65, 0.75, 9.76], [2.73, 7.97, 1.62], [4.24, 4.29, 4.02], [5.63, 2.09, 10.41], [1.53, 6.38, 5.15]], "N": [[3.23, 8.26, 4.56], [10.64, 4.76, 0.15], [10.37, 2.14, 5.5], [4.15, 5.99, 2.4], [5.6, 3.59, 5.99], [9.9, 5.83, 5.53], [10.22, 10.24, 6.63], [9.66, 2.33, 0.62], [0.71, 4.21, 7.8], [6.42, 6.23, 1.42], [2.24, 3.87, 1.53], [8.1, 6.93, 7.94], [6.76, 8.65, 9.89], [7.09, 5.99, 5.92], [8.99, 7.01, 0.43], [8.67, 6.48, 3.19], [8.46, 4.08, 6.98], [1.14, 1.75, 7.51], [2.61, 5.42, 9.48], [5.94, 7.68, 3.95], [10.62, 4.26, 3.01], [0.9, 1.55, 2.4], [9.9, 10.52, 3.96], [8.26, 4.43, 1.46], [1.53, 9.52, 2.71], [8.79, 1.98, 2.96], [5.27, 5.93, 8.15], [4.59, 4.51, 10.6], [9.15, 1.89, 8.06], [2.05, 0.08, 5.32], [0.3, 7.03, 9.21], [5.66, 3.43, 2.33], [5.61, 8.22, 6.5], [8.02, 4.06, 4.31]], "O": [[3.46, 3.48, 7.35], [3.8, 9.57, 8.0], [2.3, 2.83, 9.7], [9.79, 10.43, 1.3], [4.13, 6.0, 5.51], [4.27, 7.43, 10.23], [4.51, 10.1, 10.44], [1.96, 10.36, 9.59], [8.44, 8.62, 5.16], [0.61, 8.44, 5.03], [6.42, 2.58, 8.33], [4.85, 0.43, 3.73], [9.05, 9.52, 9.17], [5.12, 8.58, 1.63], [3.08, 2.37, 3.85], [4.79, 0.78, 6.28], [7.91, 0.89, 5.44], [1.95, 6.66, 7.22], [0.99, 6.51, 1.44], [7.58, 0.73, 10.27], [6.99, 10.45, 7.82], [4.23, 1.33, 8.77], [6.69, 0.89, 1.9], [3.68, 1.63, 1.43], [8.18, 3.99, 9.6]], "Si": [[0.24, 10.56, 2.52], [7.96, 3.09, 8.29], [0.74, 0.82, 6.14], [0.83, 4.86, 1.65], [10.54, 6.48, 0.06], [8.72, 5.84, 6.75], [6.46, 6.93, 7.32], [8.12, 6.12, 1.61], [5.41, 7.15, 2.44], [4.65, 7.6, 5.15], [2.44, 2.27, 2.29], [9.18, 3.87, 0.19], [9.9, 9.33, 5.19], [5.28, 8.67, 10.65], [10.29, 2.91, 7.1], [1.26, 5.83, 8.42], [3.5, 10.6, 9.22], [9.19, 1.36, 4.5], [9.37, 5.14, 4.03], [1.95, 9.3, 4.34], [4.29, 5.93, 9.52], [2.87, 4.1, 10.57], [7.15, 4.22, 5.71], [7.53, 10.06, 9.38], [2.0, 3.07, 8.09], [5.24, 4.93, 1.49], [10.22, 2.63, 2.27]]}}, "density": {"method": "The volume that VASP's r²SCAN+rVV10 gave after the learned potential's quench.", "known_error": "It was 4% from the measured density (root mean square) in 45 oxide glasses and dense films.", "g_per_cm3": 2.99}, "thermal_conductivity": {"method": "Calculated by the harmonic theory of Allen and Feldman, in r²SCAN+rVV10 without spin, by our plane-wave PAW DFT code. That relaxed the cell's atoms again at its volume, to 0.003 eV/Å, and found its force constants by perturbation theory, at 500 eV and Γ. They were interpolated to 4×4×4 wavevectors, with the long-ranged forces of the Born charges. A mode's diffusivity sums its couplings to the others by the heat flux, and we gave that sum's delta function a Gaussian's standard deviation of 1.6 meV, which is four spacings of the lower half of the modes. The modes have Bose–Einstein statistics, and the structure is frozen at every temperature. Anharmonicity, the long free paths of sound waves, any electrons' heat and a film's interfaces are left out.", "known_error": "It usually reads low, and it failed its check on films. For about 55 bulk oxide glasses at room temperature, it gave a median 0.8 of the measured value, and 0.65 to 1.1 for eight in ten. About a quarter of those were measured as diffusivities, which we multiplied by our own heat capacities. For 19 oxide and nitride films the median was 0.8 too, but that range was 0.5 to 1.6, and it predicted the changes between one laboratory's films no better than assuming none. In–Zn and In–Ga–Zn oxides read 0.45 to 0.75, and no oxide of Hf or Zr could be checked. Other temperatures are nearly unchecked, and the cold values can be much lower still, as Si₃N₄'s was at 100 K.", "at_300_k_w_per_m_k": 1.09, "along_x_y_and_z_at_300_k_w_per_m_k": [1.15, 1.04, 1.08], "by_temperature_w_per_m_k": {"100 K": 0.447, "150 K": 0.687, "200 K": 0.864, "250 K": 0.994, "300 K": 1.09, "400 K": 1.22, "500 K": 1.29, "600 K": 1.34}}, "dielectric_response": {"method": "Perturbation theory in r²SCAN+rVV10 by our DFT code, on a shifted 2×2×2 mesh, with the ions' part from the harmonic modes at Γ. One soft mode can dominate that part in a cell.", "known_error": "These weren't themselves checked against measurements. In 356 oxide cells both constants were a median 2% above those of a method in VASP, whose static constant erred by about 25% against measured oxides. That one was 1.6 to 1.8 times too high for five of nine films with much La or Zr, and only 0.4 to 0.6 of the four highest measured constants, those of Nb₂O₅, SrTa₂O₆, LaLuO₃ and a bismuth borate.", "electronic_dielectric_constant": 3.48, "static_dielectric_constant": 9.27, "mean_born_charges_e": {"Al": 2.79, "Ca": 2.49, "N": -2.3, "O": -1.97, "Si": 3.05}}, "run_times": ["r²SCAN+rVV10 relaxation, perturbation theory with a field and Allen–Feldman sums in our DFT code (103 atoms): 474 s on 16 vCPUs (AMD EPYC)."]}